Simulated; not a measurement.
{"formula": "Rh9Ir2Cu", "space_group": "P4/mmm", "property": "orbital make-up of the electronic states", "method": {"name": "r²SCAN, with Löwdin's projections of the states", "program": "our DFT code", "known_error": "In our tests on 61 crystals, our DFT code and VASP agreed within 0.05 eV on a centre and 1 point on a share nine times in ten, but another choice of orbitals often changes a share by 10 to 60% of itself, and typically moves a centre by 0.1 eV, or by 0.3 for an early metal's d and 0.7 for a metal's p."}, "notes": ["Our DFT code projects the states on free atoms' orbitals, made orthogonal by Löwdin's method, and our own script averages over energy, so counts and shares are approximate.", "A shell's centre is the mean energy of the middle 80% of its filled states, over all its element's atoms, and its marks are the means around their 10% and 90% points. Its count includes its share of the bonds, so a formally empty shell has one too.", "Energies are from the Fermi level, and states are counted down to −12 eV. A shell may have gaps between its marks, so its centre is a mean and needn't be a level. Weight in a distant band can pull a mark far out, and the centre too.", "Densities of states are of both spins, and are converged to about 5%, except beside narrow peaks and in dips. Those at the Fermi level are averaged over about 0.1 eV, so beside a steep edge they take in its tail.", "The rest of the states lies in shells that aren't named, such as most elements' outer s, or in no orbital, as between the atoms. Most metals' empty p shells aren't projected on, so their neighbours' counts and shares take in part of that weight.", "These states are calculated without spin–orbit coupling, which would split Ir 5d."], "structure": {"cell": {"a": 3.798, "c": 11.366}, "sites": [["Rh", "1a", 0, 0, 0], ["Rh", "2e", 0, 0.5, 0.5], ["Rh", "2g", 0, 0, 0.3344], ["Rh", "4i", 0, 0.5, 0.1657], ["Ir", "2h", 0.5, 0.5, 0.3288], ["Cu", "1c", 0.5, 0.5, 0]], "relaxed_in": "r²SCAN", "starting_structure": "a calculated one from the Alexandria database"}, "values": {"filled_shells": {"Rh 4d": {"electrons_per_atom": 8.2, "centre_eV": -3.12, "lower_mark_eV": -5.7, "upper_mark_eV": -0.7}, "Ir 5d": {"electrons_per_atom": 7.8, "centre_eV": -3.72, "lower_mark_eV": -6.0, "upper_mark_eV": -0.9}, "Cu 3d": {"electrons_per_atom": 9.7, "centre_eV": -2.72, "lower_mark_eV": -4.3, "upper_mark_eV": -1.2}}, "states_at_the_fermi_level_per_eV_per_atom": 1.13, "mean_states_per_eV_per_atom_in_ranges_from_the_fermi_level": {"−1.5 to 0 eV": 1.23, "−0.3 to 0 eV": 1.2, "0 to 0.3 eV": 1.23, "0 to 1.5 eV": 0.98}, "shares_at_the_fermi_level_percent": {"Rh 4d": 74, "Ir 5d": 17, "Cu 3d": 4, "the rest": 5}, "states_at_the_fermi_level_per_eV_per_atom_of_its_element": {"Rh 4d": 1.12, "Ir 5d": 1.13, "Cu 3d": 0.51}}, "ground_state": {"method": "r²SCAN", "program": "our DFT code", "energy_above_hull_meV_per_atom": 27, "magnetic_order": "none"}, "notes_on_the_results": {"notes": ["Within 1.5 eV of the Fermi level the density of states, per eV and atom and averaged over about 0.1 eV, is highest (1.52) at +0.50 eV. Within 1.5 eV of the Fermi level it is lowest (0.17) at the upper end of that range."]}, "run_times": {"this_property": ["Our DFT code, r²SCAN single point with density of states (12 atoms, 243 k-points, 1,734-point k-mesh for the density of states): 13 s on 16 vCPUs (AMD EPYC)."]}}